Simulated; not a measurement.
{"formula": "RbMn2Ti2O7", "space_group": "Imm2", "property": "plasma frequency and Fermi velocity", "method": {"name": "r²SCAN+U (U = 1.7 eV on Mn and 1.4 eV on Ti)", "program": "The DFT code and BoltzTraP2 26.3.1", "known_error": "In our tests on 28 metals, its plasma frequencies missed the measured ones by 13% in the median and were mostly too high, most of all in the magnets Fe and FeSn, at 1.7 and 2.6 times the measured."}, "notes": ["BoltzTraP2 interpolated the bands from 551 irreducible k-points. The sums over the Fermi surface are at 300 K, without spin–orbit coupling. The plasma frequency is Drude's, unscreened. All electrons are taken to have one mean free path λ, which isn't calculated. Correlations that make electrons heavier are left out.", "These figures depend on the U, and this method can leave a real Mott insulator metallic.", "These are the figures of the magnetic order that is given, and can change much with that order.", "The remaining notes are on the crystal's structure and ground state.", "r²SCAN+U can choose the wrong magnetic order, or give one to a crystal that really has none."], "caution": "Some of these results are doubtful; see the notes after them.", "structure": {"cell": {"a": 3.895, "b": 16.184, "c": 4.995}, "sites": [["Rb", "2a", 0, 0, 0], ["Mn", "4d", 0, 0.2526, 0.4443], ["Ti", "4d", 0, 0.3867, 0.0107], ["O", "2b", 0, 0.5, 0.9425], ["O", "4d", 0, 0.1285, 0.4383], ["O", "4d", 0, 0.2669, 0.8892], ["O", "4d", 0, 0.3733, 0.3595]], "relaxed_in": "r²SCAN+U (U = 1.7 eV on Mn and 1.4 eV on Ti)", "starting_structure": "a calculated one from the Alexandria database"}, "values": {"plasma_frequency_eV": 1.51, "rms_fermi_velocity_1e5_m_per_s": 3.61, "resistivity_times_mean_free_path_1e-16_ohm_m2": 78.2, "lowest_plasma_frequency_eV": 0.04, "highest_plasma_frequency_eV": 2.61, "resistivity_times_mean_free_path_along_best_axis_1e-16_ohm_m2": 26.1, "resistivity_times_mean_free_path_along_worst_axis_1e-16_ohm_m2": null}, "ground_state": {"method": "r²SCAN+U", "program": "dft", "energy_above_hull_meV_per_atom": 69, "magnetic_order": "antiferromagnetic", "kind_of_order_is_decided_in_this_method": false}, "notes_on_the_results": {"notes": ["The plasma frequency is 2.61 eV along a, 0.10 along b and 0.04 along c, with a root mean square of 1.51. On their own k-mesh, these sums have 0.087 states per eV and atom at the Fermi level.", "The resistivity times λ is 26.1 × 10⁻¹⁶ Ω m² along a, 20000 along b and over 100000 along c, with a harmonic mean of 78.2. A product of over 999 isn't given as a value, since it is only rough, and the k-mesh's noise can make it far too low.", "A plasma frequency under 0.2 eV may be mostly the k-mesh's noise.", "Its free electrons move almost only along one direction. Such a metal often opens a gap by a Peierls distortion, which needs a larger cell or less symmetry than the relaxation allows.", "The remaining notes are on the crystal's structure and ground state.", "In its magnetic order, a distortion shifts atoms by up to 0.02 Å, which is averaged out in the structure that is given.", "The ground state's Fermi level lies about 0.9 eV above a gap of about 0.9 eV, with 2 electrons between them for every 24 atoms, and about 0.5 eV below a gap of about 0.6 eV, with 2 holes between them for every 24 atoms.", "The crystal comes out as a metal with its U, which suits insulators: a U favours moments, and an order of charges or orbitals that would open a gap can be missed."]}, "run_times": {"this_property": ["r²SCAN+U single point with band energies, 5 runs (24 atoms, 400 k-points, spin-polarised): from 1.9 min (bands at 86 k-points) to 7.4 min (bands at 551 k-points) on 16 vCPUs (Intel Xeon), summing to 18 min.", "BoltzTraP2, band interpolation and Boltzmann transport, 3 runs (24 atoms, 4 bands): from 3 s (86 irreducible k-points) to 3 s (551 irreducible k-points) on 4 vCPUs (AMD EPYC), summing to 9 s.", "Together these used 4.9 vCPU-hours."]}}